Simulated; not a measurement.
{"series": "The ions of IrHₙ, in the gas", "what_changes": "the number of H ligands, n", "about": "These values are gathered from the members' own records, and the series may have further members that aren't given here. A pair of members is compared in the methods that have both. The methods disagree on it if two put it in opposite orders, each by more than any stated margin, and it's otherwise too close to tell if one is within that margin. Signs are counted likewise. A percentage is null where the mean size is within the margin. Agreement between methods doesn't show that they're right.", "quantities": [{"quantity": "the vertical ionisation energy, in eV", "methods_and_checks": ["Single points in PySCF, in a triple-zeta basis with diffuse functions (quadruple zeta for CCSD(T)), on ωB97X-D3(BJ) structures, with a shared spin–orbit shift and, unless the value is vertical, zero-point energy. A member may never have been made. The check that follows covers only the members that are marked as within it. On 24 measured vertical ionisation energies of transition metals' compounds (d⁰ and d¹⁰ halides and oxides, metallocenes and two carbonyls), ωB97M-V is off by a mean of 0.22 eV (2.3%), which passes the limit of 5% that was set beforehand, as do its trends."], "members": [{"member": "IrH", "ωB97M-V": 8.81, "PBE0-D3(BJ)": 8.82, "r²SCAN-D4": 8.83, "B2GP-PLYP-D3(BJ)": 8.82, "CCSD(T)": 8.74}, {"member": "IrH2", "ωB97M-V": 8.82, "PBE0-D3(BJ)": 8.82, "r²SCAN-D4": 8.84, "B2GP-PLYP-D3(BJ)": 8.87, "CCSD(T)": 8.83}, {"member": "IrH3", "note": "The spin–orbit shift, which is only rough for a transition metal's ions, is 0.41 eV for this value.", "ωB97M-V": 8.89, "PBE0-D3(BJ)": 8.93, "r²SCAN-D4": 8.95, "B2GP-PLYP-D3(BJ)": 9.0, "CCSD(T)": 9.03}], "agreement": {"margin": 0.05, "all methods": {"on_each_member's_sign": {"agree": 3, "disagree": 0}, "on_each_pair's_order": {"agree": 2, "disagree": 0, "too_close_to_tell": 1}}, "PBE0-D3(BJ) against ωB97M-V": {"on_each_member's_sign": {"agree": 3, "disagree": 0}, "on_each_pair's_order": {"agree": 2, "disagree": 0, "too_close_to_tell": 1}, "mean_difference": 0.0167, "mean_absolute_difference_as_percent_of_the_mean_size": 0.2, "mean_absolute_difference_in_changes_between_members_as_percent_of_their_mean_size": 50.0}, "r²SCAN-D4 against ωB97M-V": {"on_each_member's_sign": {"agree": 3, "disagree": 0}, "on_each_pair's_order": {"agree": 2, "disagree": 0, "too_close_to_tell": 1}, "mean_difference": 0.0333, "mean_absolute_difference_as_percent_of_the_mean_size": 0.4, "mean_absolute_difference_in_changes_between_members_as_percent_of_their_mean_size": 50.0}, "B2GP-PLYP-D3(BJ) against ωB97M-V": {"on_each_member's_sign": {"agree": 3, "disagree": 0}, "on_each_pair's_order": {"agree": 2, "disagree": 0, "too_close_to_tell": 1}, "mean_difference": 0.0567, "mean_absolute_difference_as_percent_of_the_mean_size": 0.6, "mean_absolute_difference_in_changes_between_members_as_percent_of_their_mean_size": 125.0}, "CCSD(T) against ωB97M-V": {"on_each_member's_sign": {"agree": 3, "disagree": 0}, "on_each_pair's_order": {"agree": 2, "disagree": 0, "too_close_to_tell": 1}, "mean_difference": 0.0267, "mean_absolute_difference_as_percent_of_the_mean_size": 0.8, "mean_absolute_difference_in_changes_between_members_as_percent_of_their_mean_size": 262.5}}}, {"quantity": "the adiabatic ionisation energy, in eV", "methods_and_checks": ["Single points in PySCF, in a triple-zeta basis with diffuse functions (quadruple zeta for CCSD(T)), on ωB97X-D3(BJ) structures, with a shared spin–orbit shift and, unless the value is vertical, zero-point energy. A member may never have been made. Each ion has the lowest form that any start reached. Other isomers weren't searched for, and may lie lower. The check that follows covers only the members that are marked as within it. On 23 measured adiabatic ionisation energies of transition metals' compounds (small oxides, carbonyls, Cp compounds and three monofluorides), ωB97M-V is off by a mean of 0.22 eV (2.9%), which passes the limit of 5% that was set beforehand, as do its trends."], "members": [{"member": "IrH", "ωB97M-V": 8.81, "PBE0-D3(BJ)": 8.82, "r²SCAN-D4": 8.83, "B2GP-PLYP-D3(BJ)": 8.82, "CCSD(T)": 8.74}, {"member": "IrH2", "ωB97M-V": 8.74, "PBE0-D3(BJ)": 8.77, "r²SCAN-D4": 8.8, "B2GP-PLYP-D3(BJ)": 8.8, "CCSD(T)": 8.78}, {"member": "IrH3", "ωB97M-V": 8.84, "PBE0-D3(BJ)": 8.86, "r²SCAN-D4": 8.9, "B2GP-PLYP-D3(BJ)": 8.92, "CCSD(T)": 8.94}], "agreement": {"margin": 0.05, "all methods": {"on_each_member's_sign": {"agree": 3, "disagree": 0}, "on_each_pair's_order": {"agree": 1, "disagree": 0, "too_close_to_tell": 2}}, "PBE0-D3(BJ) against ωB97M-V": {"on_each_member's_sign": {"agree": 3, "disagree": 0}, "on_each_pair's_order": {"agree": 1, "disagree": 0, "too_close_to_tell": 2}, "mean_difference": 0.02, "mean_absolute_difference_as_percent_of_the_mean_size": 0.2, "mean_absolute_difference_in_changes_between_members_as_percent_of_their_mean_size": 20.0}, "r²SCAN-D4 against ωB97M-V": {"on_each_member's_sign": {"agree": 3, "disagree": 0}, "on_each_pair's_order": {"agree": 1, "disagree": 0, "too_close_to_tell": 2}, "mean_difference": 0.0467, "mean_absolute_difference_as_percent_of_the_mean_size": 0.5, "mean_absolute_difference_in_changes_between_members_as_percent_of_their_mean_size": 40.0}, "B2GP-PLYP-D3(BJ) against ωB97M-V": {"on_each_member's_sign": {"agree": 3, "disagree": 0}, "on_each_pair's_order": {"agree": 1, "disagree": 0, "too_close_to_tell": 2}, "mean_difference": 0.05, "mean_absolute_difference_as_percent_of_the_mean_size": 0.6, "mean_absolute_difference_in_changes_between_members_as_percent_of_their_mean_size": 70.0}, "CCSD(T) against ωB97M-V": {"on_each_member's_sign": {"agree": 3, "disagree": 0}, "on_each_pair's_order": {"agree": 1, "disagree": 0, "too_close_to_tell": 2}, "mean_difference": 0.0233, "mean_absolute_difference_as_percent_of_the_mean_size": 0.8, "mean_absolute_difference_in_changes_between_members_as_percent_of_their_mean_size": 170.0}}}, {"quantity": "the adiabatic electron affinity, in eV", "methods_and_checks": ["Single points in PySCF, in a triple-zeta basis with diffuse functions (quadruple zeta for CCSD(T)), on ωB97X-D3(BJ) structures, with a shared spin–orbit shift and, unless the value is vertical, zero-point energy. A member may never have been made. Each ion has the lowest form that any start reached. Other isomers weren't searched for, and may lie lower. The check that follows covers only the members that are marked as within it. On 36 measured adiabatic electron affinities of transition metals' compounds (mostly oxides and carbonyls, with only two halides), ωB97M-V is off by a mean of 0.20 eV (9.8%), which passes the limit of 12% that was set beforehand, as do its trends."], "members": [{"member": "IrH", "note": "The spin–orbit shift, which is only rough for a transition metal's ions, is 0.11 eV for this value. In the reference determinant of B2GP-PLYP-D3(BJ), IrH⁻ is a mixture of spins (⟨S²⟩ is 1.06, against 0.75 for a pure doublet), which makes B2GP-PLYP-D3(BJ) less sure.", "ωB97M-V": 1.14, "PBE0-D3(BJ)": 1.19, "r²SCAN-D4": 1.3, "B2GP-PLYP-D3(BJ)": 1.18, "CCSD(T)": 1.42}, {"member": "IrH2", "note": "The methods disagree on the spin of IrH2⁻: the triplet is lower in ωB97M-V, by up to 0.03 eV. The relaxed IrH2⁻ is taken as the singlet in every method.", "ωB97M-V": 0.74, "PBE0-D3(BJ)": 0.82, "r²SCAN-D4": 0.91, "B2GP-PLYP-D3(BJ)": 1.02, "CCSD(T)": 1.07}, {"member": "IrH3", "ωB97M-V": 0.96, "PBE0-D3(BJ)": 0.85, "r²SCAN-D4": 0.84, "B2GP-PLYP-D3(BJ)": 0.83, "CCSD(T)": 0.84}], "agreement": {"margin": 0.05, "all methods": {"on_each_member's_sign": {"agree": 3, "disagree": 0}, "on_each_pair's_order": {"agree": 2, "disagree": 1}}, "PBE0-D3(BJ) against ωB97M-V": {"on_each_member's_sign": {"agree": 3, "disagree": 0}, "on_each_pair's_order": {"agree": 2, "disagree": 0, "too_close_to_tell": 1}, "mean_difference": 0.00667, "mean_absolute_difference_as_percent_of_the_mean_size": 8.5, "mean_absolute_difference_in_changes_between_members_as_percent_of_their_mean_size": 47.5}, "r²SCAN-D4 against ωB97M-V": {"on_each_member's_sign": {"agree": 3, "disagree": 0}, "on_each_pair's_order": {"agree": 2, "disagree": 1}, "mean_difference": 0.07, "mean_absolute_difference_as_percent_of_the_mean_size": 15.8, "mean_absolute_difference_in_changes_between_members_as_percent_of_their_mean_size": 72.5}, "B2GP-PLYP-D3(BJ) against ωB97M-V": {"on_each_member's_sign": {"agree": 3, "disagree": 0}, "on_each_pair's_order": {"agree": 2, "disagree": 1}, "mean_difference": 0.0633, "mean_absolute_difference_as_percent_of_the_mean_size": 15.8, "mean_absolute_difference_in_changes_between_members_as_percent_of_their_mean_size": 102.5}, "CCSD(T) against ωB97M-V": {"on_each_member's_sign": {"agree": 3, "disagree": 0}, "on_each_pair's_order": {"agree": 2, "disagree": 1}, "mean_difference": 0.163, "mean_absolute_difference_as_percent_of_the_mean_size": 25.7, "mean_absolute_difference_in_changes_between_members_as_percent_of_their_mean_size": 112.5}}}, {"quantity": "the peak of the total cross section for ionisation by electrons, in Å²", "methods_and_checks": ["The binary-encounter-Bethe (BEB) model, on PySCF's Hartree–Fock orbitals with its threshold moved to DFT's ionisation energy, or on G₀W₀'s levels from ωB97X-D3(BJ). Both have core potentials beyond Ne. On 1 measured peak cross section of a transition metal's compound, BEB on Hartree–Fock's levels is off by 0.30 Å² (2.0%), but that is too few to judge."], "members": [{"member": "IrH", "BEB on Hartree–Fock's levels": 7.54, "BEB on G₀W₀'s levels": 8.66}, {"member": "IrH2", "BEB on Hartree–Fock's levels": 7.87, "BEB on G₀W₀'s levels": 8.93}, {"member": "IrH3", "BEB on Hartree–Fock's levels": 9.14, "BEB on G₀W₀'s levels": 9.22}], "agreement": {"BEB on G₀W₀'s levels against BEB on Hartree–Fock's levels": {"on_each_member's_sign": {"agree": 3, "disagree": 0}, "on_each_pair's_order": {"agree": 3, "disagree": 0}, "mean_difference": 0.753, "mean_absolute_difference_as_percent_of_the_mean_size": 9.2, "mean_absolute_difference_in_changes_between_members_as_percent_of_their_mean_size": 65.0}}}, {"quantity": "the mean static electronic polarisability, in Å³", "methods_and_checks": ["ωB97M-V without its VV10 term, in PySCF, with all electrons in x2c-TZVPPall and diffuse functions. The polarisability is the electronic part alone, from the dipole in small static fields. The check that follows covers only the members that are marked as within it. On 16 measured polarisabilities (of hydrides, halides, three metallocenes and OsO4), ωB97M-V is off by a mean of 0.31 Å³ (3.6%), which passes the limit of 6% that was set beforehand, as do its trends."], "members": [{"member": "IrH", "ωB97M-V": 6.02}, {"member": "IrH2", "ωB97M-V": 5.78}, {"member": "IrH3", "ωB97M-V": 5.72}]}]}